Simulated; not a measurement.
{"formula": "Ca4Nb2O9", "space_group": "P2_1/c", "property": "spin–orbit splittings at the band edges", "method": {"name": "r²SCAN with spin–orbit coupling", "program": "dft", "known_error": "In our tests on 11 semiconductors with no atom heavier than tellurium, r²SCAN's split-off energies were typically 5% under the measured ones (in Carrier and Wei, arXiv:cond-mat/0403409), while its gaps are usually too narrow, and its spin splittings have had only one test against measurement (Sakano et al., arXiv:1205.3005)."}, "notes": ["The bands, and so the gap, were made self-consistent with spin–orbit coupling, with no atom moved.", "The crystal has an inversion, which with time reversal keeps every level twofold, so no band's spins are split.", "Coordinates of k are in the reciprocal axes of the conventional cell.", "The remaining notes are on the crystal's structure and ground state.", "In a wide-gap oxide of Ti, V, Nb, Ta, Mo or W, the gap in r²SCAN is typically 0 to 15% below the measured edge of absorption, by our tests."], "structure": {"cell": {"a": 9.82, "b": 5.522, "c": 17.049, "beta": 123.98}, "sites": [["Ca", "2a", 0, 0, 0], ["Ca", "2d", 0.5, 0, 0.5], ["Ca", "4e", 0.0449, 0.0204, 0.3917], ["Ca", "4e", 0.2865, 0.5022, 0.7705], ["Ca", "4e", 0.3776, 0.0165, 0.0738], ["Nb", "4e", 0.1768, 0.5103, 0.3371], ["Nb", "4e", 0.3301, 0.5082, 0.1621], ["O", "4e", 0.0474, 0.7005, 0.7502], ["O", "4e", 0.1244, 0.616, 0.4246], ["O", "4e", 0.1714, 0.1699, 0.5515], ["O", "4e", 0.1995, 0.7019, 0.6291], ["O", "4e", 0.2232, 0.0926, 0.7342], ["O", "4e", 0.2636, 0.2096, 0.4026], ["O", "4e", 0.3798, 0.6778, 0.3989], ["O", "4e", 0.4435, 0.6183, 0.1066], ["O", "4e", 0.479, 0.2133, 0.2175]], "relaxed_in": "r²SCAN", "starting_structure": "a calculated one from the Materials Project"}, "values": {"r²SCAN_gap_without_the_coupling_eV": 3.9, "r²SCAN_gap_with_the_coupling_eV": 3.89, "valence_top_at": "zone-boundary point k = (0.5, 0.5, −0.5)", "conduction_bottom_at": "Γ", "valence_spin_splitting_meV": 0, "valence_spin_splitting_coefficient_α_eV_Å": 0, "conduction_spin_splitting_meV": 0, "conduction_spin_splitting_coefficient_α_eV_Å": 0}, "ground_state": {"method": "r²SCAN", "program": "dft", "energy_above_hull_meV_per_atom": 0, "magnetic_order": "none"}, "notes_on_the_results": {"notes": ["Without the coupling, neither edge is a threefold level that lies clear of the other bands, so no split-off energy is given."]}, "run_times": {"this_property": ["r²SCAN+SOC single point with band energies (60 atoms, 16 k-points, with a search for the band edges over many further k-points): 77 s on 16 vCPUs (AMD EPYC)."]}}